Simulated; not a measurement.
{"formula": "LaBr3", "space_group": "P6_3/m", "property": "the gap and the moments in HISS, a hybrid with two range separations", "method": {"name": "a middle-range hybrid, starting from the crystal as relaxed in r²SCAN+rVV10", "program": "dft", "run_in": "HISS", "in_general": "HISS has exact exchange only at middle range (Lucero et al., 2012). Spin–orbit coupling and zero-point motion are left out. Allowing for those, in our tests it usually beat HSE06 in main-group semiconductors above 1.5 eV (tetrahedral ones mostly within 0.3), copper and silver halides, and wide-gap ionic crystals, though there it stays too narrow. Narrower gaps were too wide, and transition-metal oxides' by up to 3 eV. The DFT code gives the levels and the moments, and our own scripts find the band edges among them.", "caveats": ["The authors of HISS fitted its three parameters partly to the band gaps of a small set of solids, and this crystal may have been among them."]}, "notes": ["The DFT code calculated the crystal as relaxed in r²SCAN+rVV10, with no atom moved, in HISS, which has exact exchange only at middle range, on PBE: at most 36%, where two electrons are 0.8 Å apart, and none where they meet or are far apart."], "structure": {"cell": {"a": 7.964, "c": 4.509}, "sites": [["La", "2c", "1/3", "2/3", 0.25], ["Br", "6h", 0.3841, 0.086, 0.25]], "relaxed_in": "r²SCAN+rVV10", "starting_structure": "a measured one from the Crystallography Open Database"}, "values": {"band_gap_by_HISS_in_eV": 5.1, "excess_of_the_least_direct_gap_over_the_band_gap_by_HISS_in_eV": 0}, "notes_on_the_results": {"notes": ["Band gap (HISS): 5.10 eV, direct, at Γ. r²SCAN+rVV10's own gap is 3.61 eV, and direct."]}, "run_times": {"this_calculation": ["HISS single point with band energies (8 atoms, 36 k-points, bands at 3 k-points): 49 s on 16 vCPUs (Intel Xeon)."]}}